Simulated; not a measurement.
{"material": "CrB on SiGe(001)", "family": "metallic compounds on silicon and germanium", "design": {"semiconductor": "SiGe", "face": "(001)", "contact": "CrB"}, "name": "CrB on SiGe(001)", "semiconductor": "SiGe", "semiconductor_face": "(001)", "contact": "CrB", "contact_structure": "relaxed from COD 9008948", "contact_space_group": "Cmcm", "spin": "none, so any magnetic order is left out", "terminating_element": null, "segregated_element": null, "method": "Periodic cells of alternating semiconductor and contact, each with two interfaces and its own orientation of the contact, which takes the strain. The learned potential PET-MAD chose each cell's endings and arrangement. Our DFT code then relaxed all but the semiconductor's middle in r²SCAN (PAW, 480 eV). A barrier joins r²SCAN's Fermi level to the bulk's HSE06 band edges through the electrostatic potential in that middle, with spin–orbit coupling in the valence edge. It and the interface energy are means of the cell's two interfaces. The interface energy is against the bulk semiconductor and the strained contact, whose strain energy is the learned potential's, at the chemical potentials given, which are in the middle of any range that is left free, and against the pure element for any added atoms. That with no reservoir has each cell at the potentials that favour it least, of those that the two crystals allow. A relaxation has settled once its forces are under 0.12 eV/Å and the next step promises under 0.03 eV, or once they are under 0.35 eV/Å and two steps have gained under 0.03 eV.", "check_against_measurements": {"summary": "This method failed its comparison with measurements on such contacts. Against published barriers of 12 compound contacts on Si and Ge, half of them sputtered nitrides and most with one reading, it was 0.30 eV off (root mean square). The difference between two contacts was 0.36 eV off, which is worse than the 0.26 eV of predicting none, and had the right sign in only 7 of 18 pairs that differ by 0.2 eV or more. Three of the nitrides, including the worst miss, had an amorphous layer at the interface, which the calculation lacks, but it fails without them too. SiGe and interface energies are unchecked. So these values are this method's, and aren't known to be a real contact's.", "properties": {}}, "notes": ["every interface is clean and at 0 K; the search lets the outer 3 to 4 Å of each crystal mix, which for a reactive metal can take up most or all of the contact, as that may be only 11 Å thick", "the search is short and can miss the lowest arrangement, and the barriers have no image lowering or band bending", "the k-mesh is shifted to leave out the zone's centre, so states at a band's very edge aren't sampled; a negative barrier means that the Fermi level lies in the band, and its size is rough", "VASP supplied the band edges' small steps from the k-mesh to the true extrema, and the spin–orbit shift", "SiGe is an ordered crystal, which stands for the alloy with equal parts"], "electron_barrier_eV": 0.68, "hole_barrier_eV": 0.36, "hse06_band_gap_eV": 1.03, "interface_energy_J_per_m2": 1.84, "interface_energy_with_no_reservoir_J_per_m2": 1.92, "values_are": "means over the cells", "cells_without_a_result": 0, "barrier_standard_error_eV": 0.1, "barrier_standard_error_is": "from the 0.14 eV by which such a contact's cells usually scatter", "chemical_potentials_against_the_elements_eV": {"Si": 0.01, "Ge": 0.01, "Cr": -0.54, "B": -0.54}, "cells": [{"contact_face": "(001)", "contact_strains_percent": [1.3, 0.6], "area_angstrom2": 92.2, "formula": "B69Cr72Ge49Si55", "electron_barrier_eV": 0.74, "hole_barrier_eV": 0.29, "interface_energy_J_per_m2": 1.82, "rough_electron_barriers_at_the_semiconductors_upper_and_lower_faces_from_the_field_in_its_middle_eV": [0.65, 0.84], "k_mesh": [4, 2, 1], "largest_force_eV_per_angstrom": 0.067, "relaxation_settled": true, "thickest_mixed_layer_angstrom": 0.0, "contact_atoms": 141, "contact_atoms_over_3.6_angstrom_from_the_semiconductors": 77, "structure_from_the_learned_potential": {"lattice_angstrom": [[7.841, 0.0, 0.0], [0.0, 11.762, 0.0], [1.29, -2.231, 35.952]], "species": ["Cr", "Cr", "Cr", "Cr", "Cr", "B", "B", "Cr", "B", "B", "B", "B", "Cr", "Cr", "B", "B", "Cr", "Cr", "Cr", "Cr", "Cr", "Cr", "Cr", "Cr", "B", "B", "B", "B", "B", "B", "B", "B", "Cr", "Cr", "Cr", "Cr", "B", "B", "B", "B", "Cr", "B", "Cr", "Cr", "Cr", "Si", "Si", "Si", "Si", "Si", "Si", "Ge", "Ge", "Ge", "Ge", "Ge", "Ge", "Si", "Si", "Si", "Si", "Si", "Si", "Ge", "Ge", "Ge", "Ge", "Ge", "Ge", "Si", "Si", "Si", "Si", "Si", "Si", "Ge", "Ge", "Ge", "Ge", "Ge", "Ge", "Si", "Si", "Si", "Si", "Si", "Si", "Ge", "Ge", "Ge", "Ge", "Ge", "Ge", "Si", "Si", "Si", "Si", "Si", "Si", "Ge", "Ge", "Ge", "Ge", "Ge", "Ge", "Si", "Si", "Si", "Si", "Si", "Si", "Ge", "Ge", "Ge", "Ge", "Ge", "Ge", "Si", "Si", "Si", "Si", "Si", "Si", "Ge", "Ge", "Ge", "Ge", "Ge", "Ge", "Si", "Si", "Si", "Si", "Si", "Si", "Ge", "Ge", "Ge", "Ge", "Ge", "Ge", "Ge", "Si", "Si", "Si", "Si", "Si", "Si", "Si", "Cr", "Cr", "Cr", "Cr", "Cr", "Cr", "B", "B", "B", "B", "Cr", "B", "Cr", "B", "B", "B", "B", "B", "B", "B", "B", "B", "B", "B", "Cr", "Cr", "Cr", "Cr", "Cr", "Cr", "Cr", "Cr", "B", "B", "Cr", "Cr", "Cr", "Cr", "B", "B", "Cr", "Cr", "Cr", "Cr", "B", "B", "B", "B", "B", "B", "B", "B", "B", "B", "B", "B", "Cr", "Cr", "Cr", "Cr", "Cr", "Cr", "Cr", "Cr", "B", "B", "B", "B", "B", "B", "B", "B", "Cr", "Cr", "Cr", "Cr", "Cr", "Cr", "Cr", "Cr", "B", "B", "B", "B", "B", "B", "B", "B", "Cr", "Cr", "Cr", "Cr", "Cr", "Cr", "Cr", "Cr"], "cartesian_positions_angstrom": [[0.181, 9.316, -15.589], [0.181, 6.372, -15.59], [4.104, 4.906, -15.576], [4.103, 10.783, -15.575], [4.092, 7.844, -15.576], [5.737, 6.372, -15.578], [5.737, 9.314, -15.578], [4.1, 1.965, -15.55], [1.816, 4.902, -15.568], [1.816, 10.784, -15.566], [1.827, 7.843, -15.571], [1.801, 1.963, -15.535], [0.17, 3.427, -15.532], [0.17, 0.501, -15.531], [5.749, 3.427, -15.534], [5.75, 0.499, -15.533], [6.392, 7.844, -14.192], [2.481, 6.375, -14.171], [2.481, 9.312, -14.17], [2.466, 3.439, -14.159], [2.465, 0.488, -14.158], [6.396, 4.931, -14.152], [6.396, 10.757, -14.151], [6.396, 1.964, -14.13], [0.824, 7.844, -14.112], [4.71, 9.273, -14.099], [4.711, 6.415, -14.098], [0.79, 4.895, -14.092], [0.789, 10.794, -14.089], [4.733, 3.435, -14.072], [4.733, 0.492, -14.072], [0.764, 1.964, -13.999], [0.113, 6.386, -12.784], [0.114, 9.301, -12.782], [4.043, 10.734, -12.774], [4.043, 4.956, -12.773], [1.833, 5.04, -12.705], [1.833, 10.649, -12.703], [5.756, 6.319, -12.706], [5.756, 9.368, -12.707], [4.033, 1.964, -12.671], [1.851, 1.963, -12.64], [4.242, 7.845, -12.475], [0.331, 3.509, -12.448], [0.331, 0.42, -12.446], [5.832, 3.472, -12.209], [5.833, 0.454, -12.208], [1.909, 7.842, -12.207], [6.497, 7.843, -11.545], [2.584, 0.337, -11.506], [2.582, 3.589, -11.508], [3.982, 6.043, -10.561], [3.987, 9.653, -10.562], [0.071, 5.486, -10.534], [0.072, 10.209, -10.534], [7.795, 1.968, -10.474], [3.842, 1.965, -10.132], [5.937, 9.828, -9.117], [5.936, 5.865, -9.118], [2.009, 5.852, -9.106], [2.013, 9.844, -9.107], [5.916, 1.965, -8.931], [1.82, 1.967, -8.899], [5.948, 7.845, -7.71], [1.944, 7.848, -7.723], [5.862, 3.97, -7.62], [5.863, 11.72, -7.619], [1.956, 3.972, -7.593], [1.955, 11.722, -7.593], [3.914, -0.002, -6.225], [3.914, 3.925, -6.225], [3.936, 7.842, -6.311], [-0.013, -0.016, -6.231], [-0.013, 3.939, -6.232], [0.024, 7.842, -6.264], [3.921, 1.96, -4.852], [3.921, 5.881, -4.852], [3.921, 9.802, -4.852], [0.0, 1.96, -4.852], [0.0, 5.881, -4.852], [0.0, 9.802, -4.852], [5.881, 9.802, -3.465], [5.881, 1.96, -3.465], [5.881, 5.881, -3.465], [1.96, 9.802, -3.465], [1.96, 1.96, -3.465], [1.96, 5.881, -3.465], [5.881, 0.0, -2.079], [5.881, 3.921, -2.079], [5.881, 7.841, -2.079], [1.96, 0.0, -2.079], [1.96, 3.921, -2.079], [1.96, 7.841, -2.079], [0.0, 7.841, -0.693], [0.0, 0.0, -0.693], [0.0, 3.921, -0.693], [3.921, 7.841, -0.693], [3.921, 0.0, -0.693], [3.921, 3.921, -0.693], [0.0, 9.802, 0.693], [0.0, 1.96, 0.693], [0.0, 5.881, 0.693], [3.921, 9.802, 0.693], [3.921, 1.96, 0.693], [3.921, 5.881, 0.693], [1.96, 5.881, 2.079], [1.96, 9.802, 2.079], [1.96, 1.96, 2.079], [5.881, 5.881, 2.079], [5.881, 9.802, 2.079], [5.881, 1.96, 2.079], [1.96, 7.841, 3.465], [1.96, 0.0, 3.465], [1.96, 3.921, 3.465], [5.881, 7.841, 3.465], [5.881, 0.0, 3.465], [5.881, 3.921, 3.465], [3.921, 3.921, 4.852], [3.921, 7.841, 4.852], [3.921, 0.0, 4.852], [7.841, 3.921, 4.852], [7.841, 7.841, 4.852], [7.841, 0.0, 4.852], [4.015, 5.871, 6.292], [3.888, 9.811, 6.253], [3.87, 1.954, 6.199], [7.794, 5.867, 6.246], [7.959, 9.807, 6.293], [7.784, 1.967, 6.195], [1.955, 5.886, 7.513], [5.901, 9.768, 7.512], [1.895, 2.135, 7.54], [5.82, 1.8, 7.552], [5.957, 5.792, 7.856], [2.067, 9.878, 7.882], [5.923, 11.629, 8.97], [1.961, 4.044, 8.988], [5.942, 7.954, 9.025], [1.989, 7.681, 9.03], [1.99, 0.357, 9.041], [5.948, 3.59, 9.051], [3.77, 9.996, 10.334], [3.824, 1.141, 10.485], [7.75, 2.74, 10.486], [3.826, 4.159, 10.488], [7.753, 11.477, 10.498], [3.84, 7.109, 10.508], [7.765, 8.518, 10.513], [7.681, 5.628, 10.532], [5.413, 2.725, 11.626], [5.426, 11.508, 11.629], [1.497, 4.145, 11.627], [1.493, 1.154, 11.629], [1.5, 7.114, 11.661], [5.428, 8.513, 11.664], [7.048, 1.225, 11.715], [3.126, 2.65, 11.716], [7.029, 10.004, 11.736], [3.119, 5.627, 11.74], [5.395, 5.621, 11.78], [3.141, 11.462, 11.792], [1.451, 10.013, 11.796], [3.13, 8.56, 11.8], [7.052, 7.076, 11.805], [7.062, 4.164, 11.802], [5.992, 1.209, 13.114], [2.071, 2.665, 13.115], [5.98, 10.024, 13.134], [2.069, 5.614, 13.14], [2.084, 11.499, 13.16], [5.998, 4.135, 13.162], [2.082, 8.545, 13.174], [5.997, 7.092, 13.175], [3.746, 4.142, 13.202], [7.669, 11.49, 13.204], [3.752, 1.208, 13.21], [7.674, 2.661, 13.215], [3.753, 7.076, 13.23], [7.674, 8.566, 13.234], [3.758, 10.017, 13.231], [7.682, 5.617, 13.238], [3.101, 2.671, 14.604], [7.021, 1.198, 14.606], [5.393, 11.5, 14.611], [1.47, 1.203, 14.613], [5.391, 2.667, 14.612], [1.473, 4.136, 14.612], [7.018, 10.032, 14.617], [3.102, 5.605, 14.616], [5.396, 5.609, 14.622], [1.474, 10.028, 14.626], [5.394, 8.558, 14.627], [1.473, 7.082, 14.627], [3.11, 11.498, 14.625], [7.03, 4.135, 14.625], [3.11, 8.552, 14.634], [7.031, 7.087, 14.634], [6.008, 10.032, 16.064], [2.089, 8.558, 16.07], [6.01, 1.199, 16.058], [2.09, 11.496, 16.067], [6.009, 4.136, 16.061], [2.09, 2.667, 16.055], [6.009, 7.084, 16.067], [2.088, 5.608, 16.059], [3.738, 10.03, 16.068], [7.659, 8.562, 16.064], [3.738, 1.203, 16.058], [7.66, 11.496, 16.059], [3.739, 4.137, 16.053], [7.659, 2.665, 16.056], [3.739, 7.081, 16.062], [7.658, 5.61, 16.064], [7.038, 10.031, 17.508], [3.119, 8.558, 17.507], [7.037, 1.197, 17.505], [3.115, 11.496, 17.513], [7.039, 4.135, 17.499], [3.117, 2.666, 17.5], [7.04, 7.087, 17.502], [3.12, 5.609, 17.496], [1.467, 10.031, 17.515], [5.39, 8.561, 17.502], [1.466, 1.199, 17.507], [5.387, 11.497, 17.508], [1.469, 4.137, 17.494], [5.389, 2.666, 17.498], [1.469, 7.086, 17.498], [5.39, 5.611, 17.503], [6.014, 10.029, 18.958], [2.087, 8.561, 18.947], [6.014, 1.199, 18.956], [2.087, 11.496, 18.964], [6.009, 4.137, 18.936], [2.087, 2.664, 18.944], [6.009, 7.087, 18.937], [2.092, 5.611, 18.935], [3.739, 10.03, 18.959], [7.66, 8.562, 18.947], [3.739, 1.199, 18.956], [7.657, 11.496, 18.957], [3.739, 4.139, 18.935], [7.661, 2.665, 18.945], [3.739, 7.085, 18.938], [7.662, 5.612, 18.937]]}, "structure_relaxed_in_r2scan": {"lattice_angstrom": [[7.841, 0.0, 0.0], [0.0, 11.762, 0.0], [1.295, -2.23, 35.961]], "species": ["Cr", "Cr", "Cr", "Cr", "Cr", "B", "B", "Cr", "B", "B", "B", "B", "Cr", "Cr", "B", "B", "Cr", "Cr", "Cr", "Cr", "Cr", "Cr", "Cr", "Cr", "B", "B", "B", "B", "B", "B", "B", "B", "Cr", "Cr", "Cr", "Cr", "B", "B", "B", "B", "Cr", "B", "Cr", "Cr", "Cr", "Si", "Si", "Si", "Si", "Si", "Si", "Ge", "Ge", "Ge", "Ge", "Ge", "Ge", "Si", "Si", "Si", "Si", "Si", "Si", "Ge", "Ge", "Ge", "Ge", "Ge", "Ge", "Si", "Si", "Si", "Si", "Si", "Si", "Ge", "Ge", "Ge", "Ge", "Ge", "Ge", "Si", "Si", "Si", "Si", "Si", "Si", "Ge", "Ge", "Ge", "Ge", "Ge", "Ge", "Si", "Si", "Si", "Si", "Si", "Si", "Ge", "Ge", "Ge", "Ge", "Ge", "Ge", "Si", "Si", "Si", "Si", "Si", "Si", "Ge", "Ge", "Ge", "Ge", "Ge", "Ge", "Si", "Si", "Si", "Si", "Si", "Si", "Ge", "Ge", "Ge", "Ge", "Ge", "Ge", "Si", "Si", "Si", "Si", "Si", "Si", "Ge", "Ge", "Ge", "Ge", "Ge", "Ge", "Ge", "Si", "Si", "Si", "Si", "Si", "Si", "Si", "Cr", "Cr", "Cr", "Cr", "Cr", "Cr", "B", "B", "B", "B", "Cr", "B", "Cr", "B", "B", "B", "B", "B", "B", "B", "B", "B", "B", "B", "Cr", "Cr", "Cr", "Cr", "Cr", "Cr", "Cr", "Cr", "B", "B", "Cr", "Cr", "Cr", "Cr", "B", "B", "Cr", "Cr", "Cr", "Cr", "B", "B", "B", "B", "B", "B", "B", "B", "B", "B", "B", "B", "Cr", "Cr", "Cr", "Cr", "Cr", "Cr", "Cr", "Cr", "B", "B", "B", "B", "B", "B", "B", "B", "Cr", "Cr", "Cr", "Cr", "Cr", "Cr", "Cr", "Cr", "B", "B", "B", "B", "B", "B", "B", "B", "Cr", "Cr", "Cr", "Cr", "Cr", "Cr", "Cr", "Cr"], "cartesian_positions_angstrom": [[0.184, 9.316, -15.59], [0.185, 6.369, -15.59], [4.105, 4.905, -15.575], [4.106, 10.78, -15.573], [4.1, 7.842, -15.58], [5.73, 6.372, -15.583], [5.73, 9.314, -15.582], [4.102, 1.963, -15.56], [1.811, 4.907, -15.571], [1.809, 10.78, -15.57], [1.827, 7.842, -15.584], [1.797, 1.962, -15.552], [0.184, 3.426, -15.548], [0.183, 0.5, -15.545], [5.748, 3.424, -15.546], [5.747, 0.501, -15.546], [6.391, 7.842, -14.195], [2.469, 6.368, -14.186], [2.469, 9.318, -14.188], [2.464, 3.434, -14.186], [2.465, 0.49, -14.184], [6.394, 4.935, -14.182], [6.394, 10.753, -14.182], [6.388, 1.962, -14.16], [0.84, 7.843, -14.112], [4.708, 9.268, -14.097], [4.708, 6.417, -14.098], [0.786, 4.882, -14.088], [0.785, 10.804, -14.088], [4.738, 3.432, -14.079], [4.739, 0.493, -14.078], [0.771, 1.963, -14.012], [0.119, 6.395, -12.8], [0.118, 9.291, -12.799], [4.049, 10.744, -12.793], [4.049, 4.943, -12.793], [1.831, 5.033, -12.711], [1.831, 10.652, -12.711], [5.753, 6.309, -12.714], [5.754, 9.378, -12.713], [4.056, 1.962, -12.692], [1.862, 1.962, -12.66], [4.261, 7.842, -12.458], [0.349, 3.491, -12.441], [0.349, 0.433, -12.442], [5.863, 3.51, -12.232], [5.863, 0.414, -12.231], [1.938, 7.845, -12.217], [6.513, 7.843, -11.568], [2.599, 0.334, -11.52], [2.6, 3.59, -11.521], [3.996, 6.013, -10.549], [3.997, 9.674, -10.549], [0.074, 5.489, -10.523], [0.074, 10.198, -10.522], [7.774, 1.963, -10.454], [3.8, 1.962, -10.119], [5.935, 9.839, -9.104], [5.935, 5.846, -9.104], [2.006, 5.851, -9.102], [2.007, 9.835, -9.102], [5.881, 1.962, -8.926], [1.77, 1.962, -8.86], [5.947, 7.842, -7.706], [1.943, 7.843, -7.714], [5.86, 3.961, -7.608], [5.86, 11.724, -7.608], [1.951, 3.971, -7.585], [1.952, 11.714, -7.585], [3.913, 0.001, -6.217], [3.913, 3.92, -6.218], [3.939, 7.842, -6.307], [-0.014, -0.019, -6.223], [-0.014, 3.94, -6.223], [0.022, 7.842, -6.258], [3.921, 1.96, -4.852], [3.921, 5.881, -4.852], [3.921, 9.802, -4.852], [0.0, 1.96, -4.852], [0.0, 5.881, -4.852], [0.0, 9.802, -4.852], [5.881, 9.802, -3.465], [5.881, 1.96, -3.465], [5.881, 5.881, -3.465], [1.96, 9.802, -3.465], [1.96, 1.96, -3.465], [1.96, 5.881, -3.465], [5.881, 0.0, -2.079], [5.881, 3.921, -2.079], [5.881, 7.841, -2.079], [1.96, 0.0, -2.079], [1.96, 3.921, -2.079], [1.96, 7.841, -2.079], [0.0, 7.841, -0.693], [0.0, 0.0, -0.693], [0.0, 3.921, -0.693], [3.921, 7.841, -0.693], [3.921, 0.0, -0.693], [3.921, 3.921, -0.693], [0.0, 9.802, 0.693], [0.0, 1.96, 0.693], [0.0, 5.881, 0.693], [3.921, 9.802, 0.693], [3.921, 1.96, 0.693], [3.921, 5.881, 0.693], [1.96, 5.881, 2.079], [1.96, 9.802, 2.079], [1.96, 1.96, 2.079], [5.881, 5.881, 2.079], [5.881, 9.802, 2.079], [5.881, 1.96, 2.079], [1.96, 7.841, 3.465], [1.96, 0.0, 3.465], [1.96, 3.921, 3.465], [5.881, 7.841, 3.465], [5.881, 0.0, 3.465], [5.881, 3.921, 3.465], [3.921, 3.921, 4.852], [3.921, 7.841, 4.852], [3.921, 0.0, 4.852], [7.841, 3.921, 4.852], [7.841, 7.841, 4.852], [7.841, 0.0, 4.852], [3.989, 5.872, 6.284], [3.857, 9.809, 6.253], [3.872, 1.957, 6.198], [7.775, 5.87, 6.247], [7.916, 9.807, 6.281], [7.792, 1.964, 6.193], [1.934, 5.908, 7.531], [5.865, 9.755, 7.531], [1.903, 2.131, 7.55], [5.83, 1.8, 7.55], [5.93, 5.783, 7.845], [2.004, 9.885, 7.848], [5.915, 11.629, 8.99], [1.952, 4.054, 9.008], [5.909, 7.928, 9.056], [1.959, 7.719, 9.059], [1.987, 0.343, 9.053], [5.934, 3.587, 9.058], [3.8, 9.996, 10.361], [3.838, 1.153, 10.484], [7.76, 2.729, 10.485], [3.842, 4.179, 10.477], [7.765, 11.46, 10.485], [3.848, 7.099, 10.504], [7.773, 8.539, 10.504], [7.715, 5.633, 10.536], [5.435, 2.733, 11.606], [5.45, 11.507, 11.61], [1.522, 4.147, 11.604], [1.508, 1.146, 11.6], [1.524, 7.12, 11.648], [5.452, 8.509, 11.657], [7.077, 1.221, 11.716], [3.152, 2.659, 11.712], [7.052, 10.011, 11.757], [3.136, 5.629, 11.758], [5.42, 5.624, 11.791], [3.167, 11.464, 11.795], [1.48, 10.013, 11.801], [3.164, 8.562, 11.808], [7.082, 7.082, 11.805], [7.087, 4.168, 11.8], [6.0, 1.21, 13.105], [2.077, 2.667, 13.105], [5.987, 10.026, 13.138], [2.07, 5.614, 13.141], [2.089, 11.506, 13.152], [6.005, 4.131, 13.156], [2.094, 8.543, 13.171], [6.013, 7.094, 13.173], [3.745, 4.141, 13.228], [7.667, 11.496, 13.235], [3.753, 1.21, 13.22], [7.678, 2.667, 13.227], [3.755, 7.08, 13.252], [7.679, 8.561, 13.255], [3.768, 10.019, 13.24], [7.691, 5.617, 13.239], [3.104, 2.667, 14.612], [7.025, 1.209, 14.614], [5.409, 11.5, 14.636], [1.481, 1.202, 14.632], [5.401, 2.671, 14.626], [1.487, 4.137, 14.636], [7.026, 10.028, 14.628], [3.106, 5.61, 14.628], [5.407, 5.611, 14.624], [1.488, 10.032, 14.625], [5.407, 8.553, 14.643], [1.486, 7.087, 14.646], [3.12, 11.5, 14.628], [7.039, 4.137, 14.626], [3.12, 8.558, 14.645], [7.04, 7.082, 14.643], [6.024, 10.03, 16.075], [2.096, 8.56, 16.078], [6.024, 1.201, 16.068], [2.103, 11.497, 16.073], [6.019, 4.139, 16.067], [2.103, 2.669, 16.066], [6.018, 7.084, 16.076], [2.1, 5.61, 16.072], [3.75, 10.027, 16.068], [7.67, 8.559, 16.061], [3.752, 1.204, 16.048], [7.673, 11.497, 16.052], [3.751, 4.138, 16.048], [7.67, 2.669, 16.048], [3.749, 7.083, 16.063], [7.666, 5.611, 16.059], [7.047, 10.032, 17.517], [3.126, 8.558, 17.515], [7.047, 1.198, 17.514], [3.128, 11.499, 17.518], [7.05, 4.136, 17.507], [3.127, 2.667, 17.508], [7.051, 7.089, 17.511], [3.131, 5.611, 17.506], [1.475, 10.032, 17.513], [5.397, 8.558, 17.507], [1.477, 1.198, 17.505], [5.398, 11.496, 17.514], [1.479, 4.138, 17.505], [5.397, 2.671, 17.501], [1.477, 7.084, 17.506], [5.399, 5.611, 17.509], [6.021, 10.028, 18.96], [2.094, 8.559, 18.95], [6.022, 1.201, 18.958], [2.1, 11.497, 18.962], [6.019, 4.138, 18.942], [2.097, 2.666, 18.947], [6.018, 7.086, 18.943], [2.099, 5.612, 18.94], [3.745, 10.025, 18.974], [7.666, 8.559, 18.969], [3.748, 1.203, 18.974], [7.668, 11.494, 18.972], [3.748, 4.138, 18.95], [7.667, 2.668, 18.966], [3.746, 7.088, 18.954], [7.669, 5.612, 18.952]]}}, {"contact_face": "(010)", "contact_strains_percent": [0.7, 0.6], "area_angstrom2": 76.9, "formula": "B72Cr72Ge45Si45", "electron_barrier_eV": 0.61, "hole_barrier_eV": 0.42, "interface_energy_J_per_m2": 1.86, "rough_electron_barriers_at_the_semiconductors_upper_and_lower_faces_from_the_field_in_its_middle_eV": [0.52, 0.71], "k_mesh": [4, 4, 1], "largest_force_eV_per_angstrom": 0.097, "relaxation_settled": true, "thickest_mixed_layer_angstrom": 0.0, "contact_atoms": 144, "contact_atoms_over_3.6_angstrom_from_the_semiconductors": 90, "structure_from_the_learned_potential": {"lattice_angstrom": [[3.921, 7.841, 0.0], [-7.841, 3.921, 0.0], [2.839, -3.706, 40.21]], "species": ["Cr", "Cr", "Cr", "Cr", "Cr", "Cr", "Cr", "Cr", "Cr", "B", "B", "B", "B", "B", "B", "B", "B", "B", "B", "B", "B", "B", "B", "B", "B", "B", "B", "Cr", "Cr", "Cr", "Cr", "Cr", "Cr", "Cr", "Cr", "Cr", "Si", "Si", "Si", "Si", "Ge", "Ge", "Ge", "Ge", "Ge", "Ge", "Ge", "Ge", "Ge", "Si", "Si", "Si", "Si", "Si", "Ge", "Ge", "Ge", "Ge", "Ge", "Si", "Si", "Si", "Si", "Si", "Ge", "Ge", "Ge", "Ge", "Ge", "Si", "Si", "Si", "Si", "Si", "Ge", "Ge", "Ge", "Ge", "Ge", "Si", "Si", "Si", "Si", "Si", "Ge", "Ge", "Ge", "Ge", "Ge", "Si", "Si", "Si", "Si", "Si", "Ge", "Ge", "Ge", "Ge", "Ge", "Si", "Si", "Si", "Si", "Si", "Ge", "Ge", "Ge", "Ge", "Ge", "Si", "Si", "Si", "Si", "Si", "Ge", "Ge", "Ge", "Ge", "Ge", "Ge", "Si", "Si", "Si", "Si", "Si", "Si", "Cr", "Cr", "Cr", "Cr", "Cr", "Cr", "Cr", "Cr", "Cr", "B", "B", "B", "B", "B", "B", "B", "B", "B", "B", "B", "B", "B", "B", "B", "B", "B", "B", "Cr", "Cr", "Cr", "Cr", "Cr", "Cr", "Cr", "Cr", "Cr", "Cr", "Cr", "Cr", "Cr", "Cr", "Cr", "Cr", "Cr", "Cr", "B", "B", "B", "B", "B", "B", "B", "B", "B", "B", "B", "B", "B", "B", "B", "B", "B", "B", "Cr", "Cr", "Cr", "Cr", "Cr", "Cr", "Cr", "Cr", "Cr", "Cr", "Cr", "Cr", "Cr", "Cr", "Cr", "Cr", "Cr", "Cr", "B", "B", "B", "B", "B", "B", "B", "B", "B", "B", "B", "B", "B", "B", "B", "B", "B", "B", "Cr", "Cr", "Cr", "Cr", "Cr", "Cr", "Cr", "Cr", "Cr"], "cartesian_positions_angstrom": [[-4.6, 5.212, -16.437], [1.934, 5.212, -16.434], [-1.971, 10.438, -16.432], [-1.979, 3.901, -16.431], [-3.28, 7.827, -16.432], [0.635, 2.591, -16.43], [3.239, 7.822, -16.427], [-0.675, 6.515, -16.415], [0.639, 9.132, -16.411], [-3.94, 9.784, -15.813], [-2.634, 5.868, -15.807], [-5.263, 7.17, -15.802], [-6.546, 4.557, -15.796], [-3.939, 3.255, -15.79], [-0.019, 4.55, -15.788], [-1.321, 8.476, -15.786], [-1.33, 1.932, -15.782], [1.282, 7.176, -15.772], [-3.298, 4.567, -14.848], [-0.663, 3.238, -14.846], [-4.598, 8.488, -14.845], [-3.284, 11.08, -14.839], [0.626, 5.856, -14.833], [-0.664, 9.793, -14.834], [-1.979, 7.17, -14.804], [1.934, 8.477, -14.771], [-5.907, 5.863, -14.767], [-3.941, 6.55, -14.213], [-0.019, 1.245, -14.199], [2.597, 6.494, -14.165], [-2.633, 9.139, -14.163], [1.297, 3.927, -14.162], [-5.245, 3.89, -14.157], [-2.62, 2.627, -14.144], [-1.354, 5.195, -14.144], [-0.037, 7.822, -14.131], [-3.426, 4.764, -12.715], [-3.315, 11.114, -12.673], [-4.515, 8.432, -12.661], [-2.088, 7.152, -12.655], [-0.49, 3.057, -12.624], [0.554, 5.845, -12.552], [-0.583, 9.83, -12.555], [2.005, 8.427, -12.394], [-3.919, 9.787, -10.602], [-3.867, 5.021, -10.35], [-0.041, 2.843, -10.224], [-4.041, 2.52, -10.167], [0.102, 5.348, -10.154], [-5.858, 5.88, -9.187], [-1.971, 5.777, -9.039], [-1.984, 2.068, -9.02], [2.09, 5.902, -9.019], [-2.092, 9.784, -9.021], [-5.744, 7.815, -7.665], [-6.006, 3.951, -7.666], [-1.964, 7.798, -7.688], [1.964, 7.887, -7.682], [-1.967, 3.926, -7.511], [-0.002, 7.84, -6.28], [-3.994, 3.932, -6.248], [-3.865, 7.824, -6.224], [-0.05, 0.021, -6.226], [0.07, 3.912, -6.255], [-3.921, 1.96, -4.852], [-3.921, 5.881, -4.852], [-3.921, 9.802, -4.852], [0.0, 1.96, -4.852], [0.0, 5.881, -4.852], [1.96, 5.881, -3.465], [-1.96, 1.96, -3.465], [-1.96, 5.881, -3.465], [-1.96, 9.802, -3.465], [-5.881, 5.881, -3.465], [1.96, 7.841, -2.079], [-1.96, 3.921, -2.079], [-1.96, 7.841, -2.079], [-5.881, 3.921, -2.079], [1.96, 3.921, -2.079], [-3.921, 7.841, -0.693], [0.0, 0.0, -0.693], [0.0, 3.921, -0.693], [0.0, 7.841, -0.693], [-3.921, 3.921, -0.693], [-3.921, 9.802, 0.693], [0.0, 1.96, 0.693], [0.0, 5.881, 0.693], [-3.921, 1.96, 0.693], [-3.921, 5.881, 0.693], [-1.96, 5.881, 2.079], [-1.96, 9.802, 2.079], [-5.881, 5.881, 2.079], [1.96, 5.881, 2.079], [-1.96, 1.96, 2.079], [-1.96, 7.841, 3.465], [-5.881, 3.921, 3.465], [1.96, 3.921, 3.465], [1.96, 7.841, 3.465], [-1.96, 3.921, 3.465], [0.0, 3.921, 4.852], [0.0, 7.841, 4.852], [-3.921, 3.921, 4.852], [-3.921, 7.841, 4.852], [0.0, 0.0, 4.852], [-0.115, 5.918, 6.242], [-3.993, 1.933, 6.234], [-3.935, 5.898, 6.362], [-3.755, 9.77, 6.258], [0.051, 1.962, 6.165], [1.983, 5.881, 7.338], [-1.946, 1.85, 7.4], [-5.984, 5.906, 7.736], [-1.988, 5.94, 7.86], [-1.839, 9.78, 7.894], [2.419, 7.737, 8.647], [-2.085, 3.724, 8.784], [1.578, 4.118, 8.78], [-5.94, 3.982, 9.218], [-2.42, 6.674, 10.362], [-1.102, 9.168, 10.354], [-3.707, 4.07, 10.61], [-3.902, 10.852, 10.618], [0.29, 5.243, 10.676], [-0.941, 2.837, 10.732], [-5.026, 7.995, 10.746], [1.491, 8.04, 10.749], [-5.691, 3.458, 11.97], [-3.072, 8.711, 12.031], [-0.436, 7.346, 12.076], [-4.322, 6.085, 12.1], [-3.054, 2.158, 12.109], [-1.729, 4.778, 12.149], [2.157, 6.068, 12.157], [-0.486, 0.874, 12.19], [0.863, 3.468, 12.236], [-6.308, 5.417, 12.708], [-1.112, 9.352, 12.739], [-3.724, 4.123, 12.759], [-2.406, 6.731, 12.776], [-3.705, 10.662, 12.775], [0.209, 5.416, 12.833], [-5.009, 8.028, 12.835], [-1.11, 2.824, 12.848], [1.507, 8.038, 12.848], [-4.383, 2.813, 13.714], [-1.758, 8.047, 13.718], [-6.966, 4.124, 13.728], [-3.068, 5.427, 13.75], [-4.35, 9.35, 13.762], [-5.652, 6.7, 13.771], [0.854, 6.728, 13.793], [-1.764, 1.511, 13.8], [-0.448, 4.12, 13.816], [-2.399, 10.006, 14.358], [-5.024, 4.75, 14.363], [-3.696, 7.39, 14.38], [0.182, 8.698, 14.38], [-1.111, 6.092, 14.398], [-2.431, 3.471, 14.4], [2.832, 7.384, 14.408], [0.221, 2.146, 14.42], [1.526, 4.766, 14.422], [0.859, 6.733, 16.031], [-4.361, 9.346, 16.022], [-1.754, 8.041, 16.014], [-0.447, 4.118, 16.035], [-5.671, 6.726, 16.024], [-3.063, 5.425, 16.017], [-1.755, 1.504, 16.031], [-6.978, 4.116, 16.015], [-4.37, 2.809, 16.01], [1.516, 4.769, 16.646], [-3.713, 7.384, 16.633], [-1.105, 6.08, 16.639], [0.208, 2.156, 16.646], [-5.02, 4.768, 16.628], [-2.412, 3.465, 16.638], [2.822, 7.384, 16.641], [-2.406, 9.998, 16.628], [0.203, 8.693, 16.633], [2.169, 6.078, 17.66], [-3.059, 8.692, 17.652], [-0.451, 7.387, 17.655], [0.862, 3.463, 17.662], [-4.367, 6.076, 17.653], [-1.758, 4.773, 17.657], [-0.446, 0.849, 17.659], [-5.674, 3.463, 17.65], [-3.066, 2.158, 17.655], [-5.018, 8.038, 18.272], [-2.41, 6.734, 18.27], [0.205, 5.426, 18.274], [-6.326, 5.422, 18.271], [-3.718, 4.118, 18.269], [-1.104, 2.811, 18.274], [-3.712, 10.652, 18.271], [-1.103, 9.347, 18.269], [1.511, 8.039, 18.273], [2.168, 6.077, 19.906], [-3.062, 8.691, 19.905], [-0.448, 7.385, 19.904], [0.861, 3.464, 19.906], [-4.369, 6.078, 19.905], [-1.755, 4.771, 19.904], [-0.447, 0.849, 19.905], [-5.675, 3.463, 19.904], [-3.062, 2.157, 19.905], [-5.022, 8.038, 20.522], [-2.411, 6.732, 20.519], [0.206, 5.424, 20.519], [-6.329, 5.424, 20.519], [-3.716, 4.118, 20.518], [-1.102, 2.811, 20.518], [-3.715, 10.65, 20.52], [-1.103, 9.345, 20.518], [1.512, 8.037, 20.519], [-4.368, 9.345, 21.542], [-1.757, 8.038, 21.537], [0.859, 6.731, 21.536], [-5.676, 6.731, 21.541], [-3.064, 5.426, 21.535], [-0.448, 4.118, 21.536], [-6.982, 4.117, 21.537], [-4.37, 2.811, 21.536], [-1.756, 1.504, 21.535], [-3.717, 7.387, 22.161], [-1.103, 6.079, 22.152], [1.514, 4.771, 22.159], [-5.023, 4.772, 22.156], [-2.41, 3.465, 22.154], [0.205, 2.158, 22.154], [-2.41, 9.997, 22.159], [0.203, 8.693, 22.155], [2.82, 7.385, 22.156]]}, "structure_relaxed_in_r2scan": {"lattice_angstrom": [[3.921, 7.841, 0.0], [-7.841, 3.921, 0.0], [2.846, -3.708, 40.214]], "species": ["Cr", "Cr", "Cr", "Cr", "Cr", "Cr", "Cr", "Cr", "Cr", "B", "B", "B", "B", "B", "B", "B", "B", "B", "B", "B", "B", "B", "B", "B", "B", "B", "B", "Cr", "Cr", "Cr", "Cr", "Cr", "Cr", "Cr", "Cr", "Cr", "Si", "Si", "Si", "Si", "Ge", "Ge", "Ge", "Ge", "Ge", "Ge", "Ge", "Ge", "Ge", "Si", "Si", "Si", "Si", "Si", "Ge", "Ge", "Ge", "Ge", "Ge", "Si", "Si", "Si", "Si", "Si", "Ge", "Ge", "Ge", "Ge", "Ge", "Si", "Si", "Si", "Si", "Si", "Ge", "Ge", "Ge", "Ge", "Ge", "Si", "Si", "Si", "Si", "Si", "Ge", "Ge", "Ge", "Ge", "Ge", "Si", "Si", "Si", "Si", "Si", "Ge", "Ge", "Ge", "Ge", "Ge", "Si", "Si", "Si", "Si", "Si", "Ge", "Ge", "Ge", "Ge", "Ge", "Si", "Si", "Si", "Si", "Si", "Ge", "Ge", "Ge", "Ge", "Ge", "Ge", "Si", "Si", "Si", "Si", "Si", "Si", "Cr", "Cr", "Cr", "Cr", "Cr", "Cr", "Cr", "Cr", "Cr", "B", "B", "B", "B", "B", "B", "B", "B", "B", "B", "B", "B", "B", "B", "B", "B", "B", "B", "Cr", "Cr", "Cr", "Cr", "Cr", "Cr", "Cr", "Cr", "Cr", "Cr", "Cr", "Cr", "Cr", "Cr", "Cr", "Cr", "Cr", "Cr", "B", "B", "B", "B", "B", "B", "B", "B", "B", "B", "B", "B", "B", "B", "B", "B", "B", "B", "Cr", "Cr", "Cr", "Cr", "Cr", "Cr", "Cr", "Cr", "Cr", "Cr", "Cr", "Cr", "Cr", "Cr", "Cr", "Cr", "Cr", "Cr", "B", "B", "B", "B", "B", "B", "B", "B", "B", "B", "B", "B", "B", "B", "B", "B", "B", "B", "Cr", "Cr", "Cr", "Cr", "Cr", "Cr", "Cr", "Cr", "Cr"], "cartesian_positions_angstrom": [[-4.603, 5.216, -16.43], [1.934, 5.212, -16.44], [-1.975, 10.439, -16.439], [-1.98, 3.906, -16.432], [-3.276, 7.826, -16.436], [0.639, 2.594, -16.428], [3.236, 7.825, -16.435], [-0.676, 6.52, -16.419], [0.637, 9.128, -16.418], [-3.941, 9.785, -15.806], [-2.629, 5.873, -15.786], [-5.26, 7.168, -15.794], [-6.546, 4.563, -15.79], [-3.936, 3.255, -15.788], [-0.024, 4.555, -15.786], [-1.32, 8.475, -15.768], [-1.331, 1.936, -15.776], [1.284, 7.175, -15.766], [-3.297, 4.566, -14.832], [-0.665, 3.243, -14.838], [-4.595, 8.488, -14.834], [-3.288, 11.085, -14.834], [0.631, 5.856, -14.828], [-0.665, 9.797, -14.827], [-1.98, 7.174, -14.769], [1.942, 8.475, -14.778], [-5.906, 5.865, -14.763], [-3.949, 6.556, -14.198], [-0.014, 1.241, -14.19], [2.602, 6.495, -14.168], [-2.631, 9.152, -14.169], [1.308, 3.923, -14.158], [-5.256, 3.891, -14.156], [-2.62, 2.626, -14.137], [-1.354, 5.196, -14.132], [-0.022, 7.827, -14.136], [-3.391, 4.757, -12.705], [-3.326, 11.098, -12.654], [-4.49, 8.444, -12.641], [-2.1, 7.151, -12.534], [-0.545, 3.074, -12.612], [0.575, 5.869, -12.535], [-0.62, 9.796, -12.532], [2.007, 8.418, -12.344], [-3.916, 9.783, -10.592], [-3.868, 5.0, -10.34], [-0.038, 2.856, -10.219], [-4.029, 2.503, -10.149], [0.097, 5.359, -10.139], [-5.858, 5.874, -9.18], [-1.982, 5.777, -9.033], [-1.967, 2.07, -8.999], [2.091, 5.91, -9.006], [-2.086, 9.77, -9.002], [-5.753, 7.814, -7.664], [-6.002, 3.946, -7.663], [-1.971, 7.79, -7.676], [1.97, 7.887, -7.669], [-1.97, 3.931, -7.497], [-0.002, 7.839, -6.279], [-3.995, 3.931, -6.241], [-3.872, 7.823, -6.22], [-0.045, 0.02, -6.221], [0.068, 3.912, -6.248], [-3.921, 1.96, -4.852], [-3.921, 5.881, -4.852], [-3.921, 9.802, -4.852], [0.0, 1.96, -4.852], [0.0, 5.881, -4.852], [1.96, 5.881, -3.465], [-1.96, 1.96, -3.465], [-1.96, 5.881, -3.465], [-1.96, 9.802, -3.465], [-5.881, 5.881, -3.465], [1.96, 7.841, -2.079], [-1.96, 3.921, -2.079], [-1.96, 7.841, -2.079], [-5.881, 3.921, -2.079], [1.96, 3.921, -2.079], [-3.921, 7.841, -0.693], [0.0, 0.0, -0.693], [0.0, 3.921, -0.693], [0.0, 7.841, -0.693], [-3.921, 3.921, -0.693], [-3.921, 9.802, 0.693], [0.0, 1.96, 0.693], [0.0, 5.881, 0.693], [-3.921, 1.96, 0.693], [-3.921, 5.881, 0.693], [-1.96, 5.881, 2.079], [-1.96, 9.802, 2.079], [-5.881, 5.881, 2.079], [1.96, 5.881, 2.079], [-1.96, 1.96, 2.079], [-1.96, 7.841, 3.465], [-5.881, 3.921, 3.465], [1.96, 3.921, 3.465], [1.96, 7.841, 3.465], [-1.96, 3.921, 3.465], [0.0, 3.921, 4.852], [0.0, 7.841, 4.852], [-3.921, 3.921, 4.852], [-3.921, 7.841, 4.852], [0.0, 0.0, 4.852], [-0.129, 5.917, 6.241], [-4.021, 1.937, 6.218], [-3.957, 5.898, 6.37], [-3.763, 9.779, 6.235], [0.028, 1.963, 6.173], [1.977, 5.884, 7.314], [-1.984, 1.894, 7.391], [-6.018, 5.9, 7.742], [-2.015, 5.936, 7.887], [-1.852, 9.713, 7.886], [2.282, 7.766, 8.625], [-2.091, 3.731, 8.863], [1.606, 4.127, 8.787], [-5.95, 3.916, 9.202], [-2.417, 6.688, 10.403], [-1.017, 9.195, 10.399], [-3.743, 4.125, 10.61], [-3.92, 10.83, 10.581], [0.324, 5.268, 10.66], [-0.868, 2.794, 10.707], [-4.972, 8.04, 10.726], [1.471, 7.999, 10.743], [-5.683, 3.462, 11.96], [-3.053, 8.685, 12.029], [-0.428, 7.359, 12.093], [-4.325, 6.098, 12.11], [-3.04, 2.158, 12.108], [-1.697, 4.777, 12.112], [2.176, 6.076, 12.142], [-0.479, 0.862, 12.174], [0.893, 3.461, 12.206], [-6.304, 5.42, 12.723], [-1.093, 9.352, 12.732], [-3.702, 4.119, 12.746], [-2.396, 6.733, 12.773], [-3.694, 10.655, 12.756], [0.227, 5.418, 12.826], [-4.994, 8.029, 12.823], [-1.096, 2.82, 12.82], [1.513, 8.042, 12.838], [-4.368, 2.814, 13.703], [-1.747, 8.047, 13.715], [-6.955, 4.12, 13.716], [-3.048, 5.425, 13.735], [-4.336, 9.349, 13.75], [-5.646, 6.704, 13.772], [0.866, 6.73, 13.782], [-1.749, 1.513, 13.784], [-0.432, 4.115, 13.793], [-2.388, 10.007, 14.354], [-5.013, 4.748, 14.359], [-3.686, 7.392, 14.392], [0.198, 8.698, 14.388], [-1.097, 6.085, 14.394], [-2.41, 3.473, 14.396], [2.842, 7.38, 14.414], [0.23, 2.145, 14.412], [1.537, 4.767, 14.425], [0.871, 6.734, 16.019], [-4.355, 9.343, 16.012], [-1.747, 8.039, 16.002], [-0.44, 4.116, 16.02], [-5.66, 6.732, 16.017], [-3.057, 5.424, 16.008], [-1.748, 1.501, 16.019], [-6.972, 4.115, 16.002], [-4.357, 2.812, 15.998], [1.524, 4.771, 16.66], [-3.705, 7.385, 16.648], [-1.095, 6.08, 16.648], [0.217, 2.155, 16.657], [-5.012, 4.769, 16.638], [-2.401, 3.464, 16.649], [2.83, 7.383, 16.657], [-2.397, 9.998, 16.637], [0.214, 8.694, 16.647], [2.178, 6.078, 17.662], [-3.051, 8.693, 17.653], [-0.441, 7.387, 17.655], [0.87, 3.462, 17.663], [-4.36, 6.076, 17.653], [-1.751, 4.772, 17.656], [-0.438, 0.848, 17.66], [-5.665, 3.463, 17.647], [-3.056, 2.159, 17.655], [-5.009, 8.038, 18.27], [-2.401, 6.731, 18.268], [0.212, 5.425, 18.268], [-6.319, 5.419, 18.264], [-3.71, 4.117, 18.264], [-1.092, 2.811, 18.267], [-3.702, 10.654, 18.264], [-1.095, 9.347, 18.264], [1.52, 8.038, 18.268], [2.174, 6.078, 19.913], [-3.055, 8.692, 19.91], [-0.441, 7.386, 19.91], [0.865, 3.463, 19.913], [-4.36, 6.079, 19.91], [-1.75, 4.77, 19.91], [-0.441, 0.85, 19.914], [-5.668, 3.463, 19.91], [-3.055, 2.158, 19.912], [-5.016, 8.038, 20.524], [-2.401, 6.732, 20.52], [0.213, 5.424, 20.52], [-6.322, 5.425, 20.522], [-3.709, 4.117, 20.52], [-1.094, 2.81, 20.521], [-3.708, 10.652, 20.523], [-1.094, 9.345, 20.521], [1.52, 8.038, 20.523], [-4.362, 9.346, 21.531], [-1.749, 8.038, 21.526], [0.865, 6.73, 21.524], [-5.668, 6.73, 21.53], [-3.054, 5.425, 21.524], [-0.441, 4.118, 21.524], [-6.976, 4.118, 21.527], [-4.362, 2.81, 21.526], [-1.748, 1.504, 21.526], [-3.709, 7.386, 22.168], [-1.094, 6.078, 22.161], [1.518, 4.768, 22.17], [-5.013, 4.772, 22.166], [-2.402, 3.464, 22.163], [0.214, 2.16, 22.169], [-2.403, 9.997, 22.168], [0.212, 8.691, 22.164], [2.824, 7.383, 22.168]]}}], "notes_on_the_results": {"notes": ["the search could add or remove atoms at the chemical potentials given, as if from a reservoir, and the interface energy includes what that gained; had the two crystals been their only source, with pure elements left over, the same cells would give 1.92 J/m², or less if those elements reacted in turn"]}, "run_times": ["structure search with the learned potential PET-MAD, 8 runs (124 to 251 atoms): 445 to 1,586 s each on 16 vCPUs (AMD EPYC, Intel Xeon).", "r²SCAN relaxation in our DFT code, 2 runs (234 to 245 atoms): 234 to 282 s each on 16 vCPUs (AMD EPYC).", "r²SCAN single point in our DFT code (245 atoms): 296 s on 60 vCPUs (AMD EPYC).", "r²SCAN single point in our DFT code (234 atoms): 222 s on 60 vCPUs (Intel Xeon)."]}